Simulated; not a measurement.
{"molecule": "RuF2(CO)4", "what": "How tetracarbonyldifluororuthenium ionises, takes up an electron and breaks into ions, in the gas", "formula": "C4F2O4Ru", "ligands": {"CO": "carbonyl"}, "about": "Each species is calculated as one molecule in vacuum, in its lowest form found. Molecules are chosen to fill series, and some have never been made.", "series": ["The ions of Ru(CO)4X2, in the gas", "The ions of RuFₙ(CO)4, in the gas", "The ions of RuF2(CO)ₙ, in the gas", "Ions by the loss of X from Ru(CO)4X2, in the gas", "Ions by the loss of F from RuF2(CO)ₙ, in the gas", "Ions by the loss of CO from Ru(CO)4X2, in the gas", "Ions by the loss of CO from RuFₙ(CO)4, in the gas", "Ions by the loss of CO from RuF2(CO)ₙ, in the gas"], "method": {"program": "PySCF 2.15.1, with density fitting. Our own code converges most of its orbitals, by direct minimisation, moves the atoms, and does some of its sums in a faster order.", "structures": "Relaxed in ωB97X-D3(BJ) and def2-TZVP (def2-SVP on C and H past 12 atoms), with core potentials beyond Kr, and with diffuse s and p functions for an anion. Differences of its forces gave the harmonic vibrations. Hirshfeld's charges and spins rest on spherical, spin-restricted Hartree–Fock atoms in their ground configurations, with fractional fillings.", "search": "A neutral's shapes, conformers and spins were searched with the learned potential OrbMol-v2, and then with DFT. Each ion was relaxed in its likely spins, first in def2-SVP, from the neutral's structure, from forms that the potential proposed and, with up to 8 atoms, from stretched and bent ones. It's the lowest form that any start reached, even if its bonds changed. Other isomers weren't searched for, and may lie lower. For RuF2(CO)4⁻, a low form with other bonds that the search had passed over was then tried in ωB97M-V. Whatever its spin, such a further form is given only if, with the shared terms, it's over 0.05 eV below the first in ωB97M-V, and below it in another functional too.", "energies": "Differences of single points on those structures, with all electrons and scalar relativity (X2C), in x2c-TZVPPall with diffuse s, p and d functions (on H, x2c-TZVPall with a diffuse s). Each electronic state is the lowest found in ωB97X-D3(BJ), and the other methods start from it. Open shells are unrestricted, and so is a singlet where that was found to lower it. The main method is ωB97M-V, whose VV10 term is added after convergence, and B2GP-PLYP is a double hybrid. Each species has the spin that is lowest in ωB97M-V, unless all three other functionals put another lower. PBE0, and r²SCAN more so, tend to spread a hole or an extra electron too widely, which makes such ions too stable. An anion counts only if it holds its electron, in ωB97M-V and at its own structure, since the energy of one that doesn't depends on the basis.", "shared_terms": "Every method's value includes the same spin–orbit shift, from two-component X2C with Boettger's screening, in a split-valence basis, with 30% exact and 70% non-collinear Slater exchange, whose spin part is scaled where a transition metal's spin would otherwise change. In tests that scaling itself lowered a state by up to 0.14 eV (2% of an ionisation energy), and which states had it isn't recorded. The shift can also miss much of a degenerate level's lowering, which matters most in small radicals of heavy metals. Adiabatic values and thresholds are for 0 K, with the same unscaled zero-point energies. Vertical ones have none. An affinity is positive where the anion lies below the neutral.", "neutrals_whose_search_was_refined_in_PBE0-D3(BJ)_in_dft": ["CO"]}, "checks_against_measurements": ["On 24 measured vertical ionisation energies of transition metals' compounds (d⁰ and d¹⁰ halides and oxides, metallocenes and two carbonyls), ωB97M-V is off by a mean of 0.22 eV (2.3%), which passes the limit of 5% that was set beforehand, as do its trends. It had no case like this one, so this counts as unchecked.", "On 23 measured adiabatic ionisation energies of transition metals' compounds (small oxides, carbonyls, Cp compounds and three monofluorides), ωB97M-V is off by a mean of 0.22 eV (2.9%), which passes the limit of 5% that was set beforehand, as do its trends. It had no case like this one, so this counts as unchecked.", "On 36 measured adiabatic electron affinities of transition metals' compounds (mostly oxides and carbonyls, with only two halides), ωB97M-V is off by a mean of 0.20 eV (9.8%), which passes the limit of 12% that was set beforehand, as do its trends. It had no case like this one, so this counts as unchecked.", "On 14 measured vertical detachment energies (two thirds of them of metal halides' closed-shell anions), ωB97M-V is off by a mean of 0.13 eV (2.7%), but that is too few to judge. It gave no value for 1 more. Its mean signed error is -2.0%, and its largest is 0.22 eV. Its differences between related molecules are 17% off, and 5 of the 5 that are clearly not zero have the right sign. The other methods' mean errors are PBE0-D3(BJ) 11.1% on 14, r²SCAN-D4 15.0% on 14, B2GP-PLYP-D3(BJ) 5.4% on 14, CCSD(T) 1.2% on 14.", "On 16 measured thresholds of dissociative ionisation (of halomethanes, three hydrides and three carbonyls), ωB97M-V is off by a mean of 0.25 eV (2.1%), which passes the limit of 3% that was set beforehand, as do its trends. It had no case like this one, so this counts as unchecked.", "Vertical affinities and the other thresholds have no check of their own."], "check_of_the_search": "120 of these molecules, of up to 25 atoms, were drawn at random and calculated again from other starts, with twice the search. Of 63 main-group ones, 59 kept their ionisation energies and adiabatic affinity within 0.05 eV (about 0.5% of an ionisation energy), and in 1 a value changed by over 0.2 eV or only one search found the ion. Of 57 with a transition metal, 54 kept their ionisation energies and adiabatic affinity within 0.05 eV (about 0.5% of an ionisation energy), and in none a value changed by over 0.2 eV or only one search found the ion.", "check_in_a_second_code": "Psi4 1.11 repeated ωB97M-V's single points for 56 small molecules drawn at random, from its own first guess and with no search for the electronic state. Of 99 adiabatic ionisation energies and affinities, 88 agree within 0.02 eV (about 0.2% of an ionisation energy, or 1% of an affinity), and 9 differ by over 0.1 eV. In 8 of those Psi4's total energies are the higher, as they would be if it stopped in a higher state. The median difference is 0.3 meV. ", "doubts": ["Some of these results are doubtful; see the notes after them."], "ionisation": {"vertical_ionisation_energy": {"eV": {"ωB97M-V": 9.83, "PBE0-D3(BJ)": 9.79, "r²SCAN-D4": 9.65, "B2GP-PLYP-D3(BJ)": 9.98}, "agreement": "They agree on its sign, and span 0.33 eV (3% of ωB97M-V's).", "of_which_eV": {"spin–orbit": -0.01}}, "adiabatic_ionisation_energy": {"eV": {"ωB97M-V": 9.17, "PBE0-D3(BJ)": 9.32, "r²SCAN-D4": 9.36, "B2GP-PLYP-D3(BJ)": 9.51}, "agreement": "They agree on its sign, and span 0.34 eV (4% of ωB97M-V's).", "of_which_eV": {"zero-point": -0.01, "spin–orbit": -0.01}}, "the_ion's_relaxation_from_the_neutral's_structure_in_ωB97M-V_eV": -0.66, "the_orbital_that_is_emptied_in_ωB97M-V": {"percent_on": {"Ru 4d": 52, "F 2p": 34, "O 2p": 7}, "rms_radius_Å": 1.7, "without_that_electron_it_is_a": "doublet"}}, "attachment": {"vertical_electron_affinity": {"eV": {"ωB97M-V": 0.5, "PBE0-D3(BJ)": 0.91, "r²SCAN-D4": 1.08, "B2GP-PLYP-D3(BJ)": 0.72}, "agreement": "They agree on its sign, and span 0.58 eV (116% of ωB97M-V's).", "of_which_eV": {"spin–orbit": 0.0}}, "adiabatic_electron_affinity": {"the_ion_is": "loosely held pieces", "eV": {"ωB97M-V": 1.52, "PBE0-D3(BJ)": 1.65, "r²SCAN-D4": 1.75, "B2GP-PLYP-D3(BJ)": 1.77}, "agreement": "They agree on its sign, and span 0.25 eV (16% of ωB97M-V's).", "of_which_eV": {"zero-point": 0.12, "spin–orbit": 0.0}}, "anion's_vertical_detachment_energy": {"the_ion_is": "loosely held pieces", "eV": {"ωB97M-V": 3.05, "PBE0-D3(BJ)": 3.2, "r²SCAN-D4": 3.21, "B2GP-PLYP-D3(BJ)": 3.32}, "agreement": "They agree on its sign, and span 0.27 eV (9% of ωB97M-V's).", "of_which_eV": {"spin–orbit": 0.0}}, "the_ion's_relaxation_from_the_neutral's_structure_in_ωB97M-V_eV": -0.91, "the_extra_electron's_orbital_in_the_relaxed_anion_in_ωB97M-V": {"percent_on": {"Ru 4d": 46, "C 2p": 18, "C 2s": 14, "O 2p": 8, "F 2p": 8, "beyond the free atoms' filled and partly filled shells": 5}, "rms_radius_Å": 1.8, "without_that_electron_it_is_a": "singlet"}, "notes": ["RuF2(CO)4⁻ has 1 stretched or broken Ru–C bond (3.50 Å). Without the long bond, its pieces are C3F2O3Ru (Hirshfeld charge -0.91) and CO (Hirshfeld charge -0.09).", "A spectrum is unlikely to show the adiabatic value, since that form is so unlike the neutral, and a barrier may lie between them.", "In ωB97M-V a doublet form of RuF2(CO)4⁻ with the neutral's bonds lies 0.10 eV higher at 0 K, and gives an affinity of 1.42 eV."]}, "breaking": {"a_threshold_is": "The least energy that an electron has to bring, for two parts at rest in their lowest forms. An ion can appear later than that, since no barrier or rate of breaking is calculated, and attachment happens only at the molecule's resonances, which aren't calculated either. A negative threshold means that the step gives out energy. To break a bond into neutrals or an ion pair, an electron usually has to excite the molecule first, which can take several eV more than the energy given. Only the breaks that are listed were calculated, and another, such as one within a ligand or the loss of H2 or HX, may need less.", "breaks": [{"parts": [{"species": "RuF(CO)4", "name": "tetracarbonylfluororuthenium", "spins": {"RuF(CO)4": "doublet", "RuF(CO)4⁺": "singlet", "RuF(CO)4⁻": "singlet"}, "in_ωB97M-V_eV": {"adiabatic ionisation energy": 7.46, "adiabatic electron affinity": 2.49}}, {"species": "F", "name": "fluorine atom", "spins": {"F": "doublet", "F⁺": "triplet", "F⁻": "singlet"}, "in_ωB97M-V_eV": {"adiabatic ionisation energy": 17.43, "adiabatic electron affinity": 3.34}}], "thresholds": [{"bond dissociation energy at 0 K": "RuF2(CO)4 → RuF(CO)4 + F", "eV": {"ωB97M-V": 3.99, "PBE0-D3(BJ)": 3.75, "r²SCAN-D4": 3.95, "B2GP-PLYP-D3(BJ)": 3.8}, "agreement": "They agree on its sign, and span 0.24 eV (6% of ωB97M-V's).", "of_which_eV": {"zero-point": -0.1, "spin–orbit": 0.0}}, {"dissociative ionisation": "e⁻ + RuF2(CO)4 → RuF(CO)4⁺ + F + 2 e⁻", "eV": {"ωB97M-V": 11.45, "PBE0-D3(BJ)": 11.38, "r²SCAN-D4": 11.7, "B2GP-PLYP-D3(BJ)": 11.47}, "agreement": "They agree on its sign, and span 0.32 eV (3% of ωB97M-V's).", "of_which_eV": {"zero-point": -0.05, "spin–orbit": 0.0}, "dissociation_energy_of_RuF2(CO)4⁺_into_these_in_ωB97M-V_eV": 2.28}, {"dissociative ionisation": "e⁻ + RuF2(CO)4 → RuF(CO)4 + F⁺ + 2 e⁻", "eV": {"ωB97M-V": 21.42, "PBE0-D3(BJ)": 21.18, "r²SCAN-D4": 21.47, "B2GP-PLYP-D3(BJ)": 21.17}, "agreement": "They agree on its sign, and span 0.30 eV (1% of ωB97M-V's).", "of_which_eV": {"zero-point": -0.1, "spin–orbit": 0.0}, "dissociation_energy_of_RuF2(CO)4⁺_into_these_in_ωB97M-V_eV": 12.25}, {"dissociative attachment": "e⁻ + RuF2(CO)4 → RuF(CO)4⁻ + F", "eV": {"ωB97M-V": 1.5, "PBE0-D3(BJ)": 1.12, "r²SCAN-D4": 1.19, "B2GP-PLYP-D3(BJ)": 0.88}, "agreement": "They agree on its sign, and span 0.62 eV (41% of ωB97M-V's).", "of_which_eV": {"zero-point": -0.12, "spin–orbit": 0.0}, "dissociation_energy_of_RuF2(CO)4⁻_into_these_in_ωB97M-V_eV": 3.02}, {"dissociative attachment": "e⁻ + RuF2(CO)4 → RuF(CO)4 + F⁻", "eV": {"ωB97M-V": 0.65, "PBE0-D3(BJ)": 0.53, "r²SCAN-D4": 0.66, "B2GP-PLYP-D3(BJ)": 0.44}, "agreement": "They agree on its sign, and span 0.22 eV (34% of ωB97M-V's).", "of_which_eV": {"zero-point": -0.1, "spin–orbit": 0.0}, "dissociation_energy_of_RuF2(CO)4⁻_into_these_in_ωB97M-V_eV": 2.18}, {"ion pair": "e⁻ + RuF2(CO)4 → RuF(CO)4⁺ + F⁻ + e⁻", "eV": {"ωB97M-V": 8.11, "PBE0-D3(BJ)": 8.16, "r²SCAN-D4": 8.41, "B2GP-PLYP-D3(BJ)": 8.12}, "agreement": "They agree on its sign, and span 0.30 eV (4% of ωB97M-V's).", "of_which_eV": {"zero-point": -0.05, "spin–orbit": 0.0}}]}, {"parts": [{"species": "RuF2(CO)3", "name": "tricarbonyldifluororuthenium", "spins": {"RuF2(CO)3": "singlet"}, "notes": ["Its ions weren't calculated here."]}, {"species": "CO", "name": "carbon monoxide", "spins": {"CO": "singlet", "CO⁺": "doublet"}, "in_ωB97M-V_eV": {"adiabatic ionisation energy": 14.21}, "notes": ["No form of CO⁻ was found that holds its electron and lies less than 1 eV above CO, in ωB97X-D3(BJ) and without zero-point energy."]}], "thresholds": [{"bond dissociation energy at 0 K": "RuF2(CO)4 → RuF2(CO)3 + CO", "eV": {"ωB97M-V": 1.01, "PBE0-D3(BJ)": 1.0, "r²SCAN-D4": 0.99, "B2GP-PLYP-D3(BJ)": 1.03}, "agreement": "They agree on its sign, and span 0.04 eV (4% of ωB97M-V's).", "of_which_eV": {"zero-point": -0.08, "spin–orbit": 0.0}}, {"dissociative ionisation": "e⁻ + RuF2(CO)4 → RuF2(CO)3 + CO⁺ + 2 e⁻", "eV": {"ωB97M-V": 15.23, "PBE0-D3(BJ)": 14.98, "r²SCAN-D4": 14.83, "B2GP-PLYP-D3(BJ)": 15.05}, "agreement": "They agree on its sign, and span 0.40 eV (3% of ωB97M-V's).", "of_which_eV": {"zero-point": -0.07, "spin–orbit": 0.0}, "dissociation_energy_of_RuF2(CO)4⁺_into_these_in_ωB97M-V_eV": 6.06}]}], "notes": ["Some or all of the channels that give an ion of RuF2(CO)3 are missing here, and they may need much less than those given."]}, "structures": [{"species": "RuF2(CO)4", "spin": "singlet", "spins_relaxed": ["singlet", "triplet", "quintet"], "starts_relaxed": {"by the learned potential": 28, "by DFT": 4}, "in_ωB97X-D3(BJ)": {"parts": [{"part": "Ru", "count": 1, "Hirshfeld_charge_e": 0.41}, {"part": "F", "count": 2, "distances_Å": {"Ru–F": 1.98}, "Hirshfeld_charge_e": -0.37}, {"part": "CO", "count": 2, "distances_Å": {"Ru–C": 1.99}, "Hirshfeld_charge_e": 0.14}, {"part": "CO", "count": 2, "distances_Å": {"Ru–C": 1.913}, "Hirshfeld_charge_e": 0.03}], "angles_degrees": {"C–Ru–C": [94, 95, 169], "C–Ru–F": [86, 89, 176], "F–Ru–F": [88]}, "zero_point_energy_eV": 1.049, "atoms_Å": "Ru 0.000 0.000 0.000; F 0.049 1.166 -1.599; F -1.590 -0.877 -0.789; C -1.279 1.322 0.760; O -2.032 2.068 1.128; C 1.076 -1.285 -1.076; O 1.640 -1.995 -1.735; C 1.539 0.921 0.665; O 2.448 1.481 1.038; C -0.143 -1.181 1.497; O -0.248 -1.891 2.373"}}, {"species": "RuF2(CO)4⁺", "spin": "doublet", "⟨S²⟩_in_ωB97M-V": 0.75, "starts_relaxed": {"by the learned potential": 23, "by DFT": 3}, "in_ωB97X-D3(BJ)": {"parts": [{"part": "Ru", "count": 1, "Hirshfeld_charge_e": 0.57, "Hirshfeld_spin": 0.65}, {"part": "F", "count": 2, "distances_Å": {"Ru–F": 1.881}, "Hirshfeld_charge_e": -0.22, "Hirshfeld_spin": 0.15}, {"part": "CO", "count": 2, "distances_Å": {"Ru–C": 2.05}, "Hirshfeld_charge_e": 0.21, "Hirshfeld_spin": 0.03}, {"part": "CO", "count": 2, "distances_Å": {"Ru–C": 2.033}, "Hirshfeld_charge_e": 0.23, "Hirshfeld_spin": -0.01}], "angles_degrees": {"C–Ru–C": [91, 93, 171], "C–Ru–F": [85, 87, 176], "F–Ru–F": [99]}, "zero_point_energy_eV": 1.037, "atoms_Å": "Ru 0.000 0.000 0.000; F 1.836 0.384 -0.137; F -0.215 -0.932 -1.620; C 0.109 0.997 1.788; O 0.204 1.546 2.756; C -0.327 1.704 -1.059; O -0.463 2.619 -1.682; C -2.002 -0.355 0.263; O -3.093 -0.564 0.374; C 0.541 -1.774 0.830; O 0.880 -2.755 1.236"}}, {"species": "RuF2(CO)4⁻", "spin": "doublet", "⟨S²⟩_in_ωB97M-V": 0.76, "starts_relaxed": {"by the learned potential": 20, "by DFT": 4}, "in_ωB97X-D3(BJ)": {"parts": [{"part": "Ru", "count": 1, "Hirshfeld_charge_e": 0.34, "Hirshfeld_spin": 0.6}, {"part": "F", "count": 2, "distances_Å": {"Ru–F": 2.016}, "Hirshfeld_charge_e": -0.41, "Hirshfeld_spin": 0.03}, {"part": "CO", "count": 1, "distances_Å": {"Ru–C": 3.499}, "Hirshfeld_charge_e": -0.09, "Hirshfeld_spin": 0.01}, {"part": "CO", "count": 1, "distances_Å": {"Ru–C": 1.941}, "Hirshfeld_charge_e": -0.13, "Hirshfeld_spin": 0.21}, {"part": "CO", "count": 2, "distances_Å": {"Ru–C": 1.859}, "Hirshfeld_charge_e": -0.15, "Hirshfeld_spin": 0.06}], "angles_degrees": {"C–Ru–C": [91, 92, 114, 141], "C–Ru–F": [53, 54, 90, 101, 102, 166], "F–Ru–F": [86]}, "zero_point_energy_eV": 0.928, "atoms_Å": "Ru 0.000 0.000 0.000; F 0.808 1.685 -0.755; F -1.576 0.373 -1.200; C -1.608 3.079 -0.420; O -1.670 3.538 -1.449; C 0.945 -1.359 -1.013; O 1.529 -2.323 -1.239; C 1.282 -0.001 1.346; O 2.082 -0.005 2.171; C -1.006 -1.268 0.915; O -1.629 -2.057 1.472"}}], "notes_on_the_results": {"doubts": ["ωB97M-V lies 0.31 eV outside the other functionals' range for e⁻ + RuF2(CO)4 → RuF(CO)4⁻ + F, so the main value is unsure. In smaller compounds of transition metals where it did so, CCSD(T) usually lay towards the others.", "The methods disagree on the form of RuF2(CO)4⁻: another is lower in PBE0-D3(BJ) and r²SCAN-D4, by up to 0.24 eV."]}, "run_times": ["search over shapes, conformers and spins, with the learned potential OrbMol-v2, 3 runs (9 to 11 atoms): 26 to 44 s each on 4 vCPUs (Intel Xeon).", "ωB97X-D3(BJ) relaxations of a neutral species, with its vibrations, and its single points in four functionals and with spin–orbit coupling, and its ions at that structure, its Hartree–Fock orbitals and its dipole in small fields, in PySCF, 2 runs (10 to 11 atoms): 2,691 to 3,304 s each on 8 vCPUs (AMD EPYC).", "search over the ions' shapes, conformers and spins, with the learned potential OrbMol-v2, 2 runs (10 to 11 atoms): 49 to 75 s each on 4 vCPUs (AMD EPYC).", "ωB97X-D3(BJ) relaxations of a cation, with its vibrations, and its single points in four functionals and with spin–orbit coupling, in PySCF, 2 runs (10 to 11 atoms): 971 to 2,984 s each on 8 vCPUs (AMD EPYC).", "ωB97X-D3(BJ) relaxations of an anion, with its vibrations, and its single points in four functionals and with spin–orbit coupling, in PySCF, 3 runs (10 to 11 atoms): 1,674 to 5,836 s each on 8 vCPUs (AMD EPYC, Intel Xeon).", "ωB97X-D3(BJ) relaxations of a neutral species, with its vibrations, and its single points in four functionals and with spin–orbit coupling, and its ions at that structure, its Hartree–Fock orbitals and its dipole in small fields, in PySCF, 2 runs (1 to 2 atoms): 14 to 21 s each on 4 vCPUs (AMD EPYC).", "ωB97X-D3(BJ) relaxations of a cation, with its vibrations, and its single points in four functionals and with spin–orbit coupling, in PySCF, 2 runs (1 to 2 atoms): 10 to 26 s each on 4 vCPUs (AMD EPYC).", "ωB97X-D3(BJ) relaxations of an anion, with its vibrations, and its single points in four functionals and with spin–orbit coupling, in PySCF (1 atoms): 13 s on 4 vCPUs (AMD EPYC).", "ωB97X-D3(BJ) relaxations of a neutral species, with its vibrations, and its single points in four functionals and with spin–orbit coupling, in PySCF (9 atoms): 1,184 s on 8 vCPUs (AMD EPYC).", "ωB97X-D3(BJ) relaxations of an anion, in PySCF (2 atoms): 14 s on 4 vCPUs (AMD EPYC)."]}